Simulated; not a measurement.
{"formula": "AgMnS2", "space_group": "C2/m", "property": "surface energy and work function", "of": {"face": "(1 0 -1)", "termination": "S, with AgMn at 0.39 Å beneath it as cut"}, "method": {"name": "r²SCAN on a slab", "program": "dft", "known_error": "In our r²SCAN tests on four faces of Fe and Ni, work functions were 0.25 to 1.0 eV too low, and Fe's mean surface energy matched measurement; other magnets' are untested."}, "notes": ["The slab was started in the crystal's magnetic order, and no other was tried at the face.", "The surface stress is rough: in our test on one face of a metal, it went from 0.8 to 1.9 N/m with the mesh and the thickness.", "The moments are sizes, for each element's outermost atoms, however deep those lie. Each is within a sphere whose radius is about 0.4 of its atom's shortest bond, so a change in that bond at the face changes the value by that alone.", "The cut breaks 6.9 Mn–S (2.36 Å) bonds per nm², for the two new faces together.", "The slab is bare and stoichiometric. A learned potential (PET-OMat) chose its cut and starting positions, from which r²SCAN relaxed it. A reconstruction may have been missed, and no other thickness was tried.", "The remaining notes are on the crystal's structure and ground state.", "Without a U, r²SCAN can turn an insulating sulfide or selenide with moments into a metal, as r²SCAN did GaV₄S₈ in our tests, though most such metals had no gap in HSE06 either.", "r²SCAN can give a metal moments that are too large, or that the real one lacks, and can choose the wrong order."], "caution": "Some of these results are doubtful; see the notes after them.", "structure": {"cell": {"a": 5.976, "b": 3.658, "c": 7.672, "beta": 110.24}, "sites": [["Ag", "2a", 0, 0, 0], ["Mn", "2c", 0, 0, 0.5], ["S", "4i", 0.2463, 0, 0.3174]], "relaxed_in": "r²SCAN", "starting_structure": "a calculated one from the Alexandria database", "slab": {"atoms": 16, "thickness_A": 10.9, "surface_cell": {"a": 3.66, "b": 7.93, "gamma": 90.0}}}, "values": {"surface_energy_J_per_m2": 0.3, "work_function_eV": 5.16, "tensile_surface_stress_averaged_over_directions_N_per_m": 1.3, "outer_atoms_move_out_from_slab_middle_A": {"S": -0.3}, "moment_within_spheres_of_topmost_atoms_μB": {"Mn": 3.91}, "their_moment_within_spheres_in_the_crystal_μB": {"Mn": 3.64}}, "ground_state": {"method": "r²SCAN", "program": "dft", "energy_above_hull_meV_per_atom": 28, "magnetic_order": "antiferromagnetic"}, "notes_on_the_results": {"notes": ["The atoms of so soft a crystal can stay where the learned potential left them, with forces under the limit, so the outer atoms' moves are unsure.", "The remaining notes are on the crystal's structure and ground state.", "The crystal's relaxation began in space group R-3m with 4 atoms in the primitive cell, and didn't keep that symmetry.", "The pattern of the opposed spins is in doubt, since the order that was lowest in rougher runs seems to lack a change of structure by which the ground state gained.", "Against the structure on which the magnetic orders were first compared, the lowest one's relaxation strains the crystal by up to 11.9% and shifts atoms by up to 0.22 Å."]}, "run_times": {"this_property": ["The learned potential PET-OMat, first guess at the structure, which DFT may not use (8 atoms): 9 s on 4 vCPUs (AMD EPYC).", "The learned potential PET-OMat, screening and relaxations of candidate slabs, 3 runs (at most 96 atoms): from 38 s (1 face) to 6.8 min (14 faces) on 16 vCPUs, summing to 8.4 min.", "r²SCAN relaxation in a fixed cell, 4 runs (spin-polarised, cell with vacuum): from 36 s (16 atoms, 50 k-points, 9 steps) to 5.0 min (32 atoms, 40 k-points, 8 steps) on 16 vCPUs, summing to 12 min.", "r²SCAN single point, 8 runs (spin-polarised): from 17 s (8 atoms, 1,232 k-points) to 4.8 min (32 atoms, 80 k-points, cell with vacuum) on 16 vCPUs, summing to 12 min.", "r²SCAN single point with band energies (32 atoms, 56 k-points, bands at 20 k-points, spin-polarised, cell with vacuum): 2.0 min on 16 vCPUs (Intel Xeon).", "Together these used 9.1 vCPU-hours.", "These runs were for 4 cuts of its faces together."]}}